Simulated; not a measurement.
{"material": "amorphous SiO₂/largely crystalline HfO₂ with an oxide layer of 50% Nb and 50% Sn", "family": "dipole layers between amorphous silica and largely crystalline hafnia", "design": {"dopant": "Sn", "codopant": "Nb", "share": 50}, "added_cations_1e14_per_cm2": {"Nb": 3.63, "Sn": 3.63}, "method": "Learned potentials made this structure. NEP89 quenched the two films, and PET-MAD relaxed them, and then, with every mass set to 25 u, melted the middle of the stack at 5000 K, held it at 3200 K for 4.5 ps, cooled it to 1400 K in 9 ps and then to 100 K, and relaxed it. r²SCAN at 500 eV (PAW, Γ point, dipole correction) then relaxed it for up to 12 steps, towards 0.12 eV/Å. Atoms tagged 0 stayed where the potentials put them, and those tagged 2 moved as one body. The undoped stacks' and crystalline oxides' values were calculated beforehand in the DFT code, with the same PAW files. A threshold shift is the vacuum step of a blank, which is the same stack with a layer of HfO₂, less this stack's.", "check_against_measurements": "This method missed its check: for six elements, differences between mean shifts were 0.32 V off, where 0.25 was allowed and predicting no change gives 0.44. That supports a large change's direction, and not its size. The other quantities are unchecked. No measured shift was compared for Nb. No measured shift was compared for Sn.", "limits": "There is no silicon channel, gate metal or fixed charge, and the layer was put at the interface by hand. The potentials have no explicit long-range electrostatics. PET-MAD's energies favour large dipoles more than r²SCAN's do, so it probably exaggerates differences between layers. The slab's free faces can set its gap. The melt's height is fixed by an assumed volume for each oxide, which the added thickness mostly repeats.", "note": "This is one small glass. Its step scatters from glass to glass by 0.6 to 1.2 V, depending on the layer, so only the mean of many is a prediction. A state's shares are as the DFT code divides it among the atoms, and another division would give other shares.", "zero_of_the_shifts": "The blank only adds HfO₂ to HfO₂, which should shift nothing, yet its vacuum step lies 0.26 ± 0.05 V from that of the stack with no layer, for an unknown cause. So the zero of these shifts is unsure by about that much, and those from the blank were mostly more negative than the measured ones. This layer's mean shift is negative from the blank and positive from the stack with no layer, so the calculation doesn't show which way it moves a threshold.", "threshold_shift_of_all_cells_V": {"mean": -0.095, "standard_error": 0.073, "cells": 119, "mean_from_the_stack_with_no_layer": 0.182}, "r2SCAN": {"vacuum_step_hafnia_less_silica_eV": 0.14, "slab_gap_eV": 0.561, "highest_filled_state_shares": {"O": 0.95, "Si": 0.0, "Hf": 0.05, "Nb": 0.0, "Sn": 0.0}, "lowest_empty_state_shares": {"O": 0.58, "Si": 0.05, "Hf": 0.0, "Nb": 0.01, "Sn": 0.36}, "threshold_shift_V": -0.874, "largest_force_left_eV_per_angstrom": 1.491, "dopants": {"Nb": {"effective_coordination_number": 4.31, "oxygen_bond_angstrom": 1.904, "share_of_its_oxygens_on_Si": 0.21, "share_of_its_oxygens_on_Hf": 0.58}, "Sn": {"effective_coordination_number": 4.56, "oxygen_bond_angstrom": 2.042, "share_of_its_oxygens_on_Si": 0.47, "share_of_its_oxygens_on_Hf": 0.29}}, "Si_O_Si_bridges": 42, "oxygens_on_one_Si": 12, "O_O_bonds": 0}, "structure_from_the_learned_potentials": {"cell_angstrom": [10.5, 10.5, 30.0], "elements": "O O Si O O O O O O O Si O O O Si Si O O Si Si O O Si Si O O Si O Si Si O Si Si Si Si Si O Si Si O Si O Si O O O O O Si O O O O O O Si O O O O O O O Si O O Si O O O O O O Hf Hf Hf O O O Hf O O O O O Hf O O O Hf Hf Hf O O O Hf O O O O O Hf O O O O O O O Hf O O O O Hf O Hf O O Hf Hf O O O Hf O O O O O Hf O Hf Hf Hf Hf O Hf O O O Hf O Hf O O O O Nb O O O O Sn Sn O O O O Nb Nb O Nb O Sn O O O O Sn", "tags": "10100010110100101111011010000011100011111111101011110000100000100001011122112221211122111112122221211212212122121111121221112222222111121112222111111111111111111111111111", "positions_angstrom": [[8.665, 8.865, 10.245], [10.096, 2.97, 6.284], [3.516, 0.661, 12.262], [10.276, 7.886, 8.407], [8.275, 9.634, 7.764], [0.673, 5.413, 7.525], [8.206, 4.833, 10.634], [6.567, 9.819, 5.619], [1.216, 6.365, 9.966], [8.965, 7.764, 14.649], [7.968, 6.648, 6.633], [8.366, 10.05, 16.55], [10.433, 0.871, 7.828], [6.603, 4.826, 8.625], [4.295, 5.495, 12.145], [10.237, 1.318, 6.274], [2.6, 2.964, 14.308], [0.704, 7.643, 16.398], [7.464, 1.955, 11.29], [1.703, 5.039, 10.744], [8.426, 7.992, 5.777], [3.327, 1.771, 11.089], [4.189, 2.923, 14.003], [3.906, 7.888, 8.183], [4.399, 7.142, 12.255], [9.047, 0.356, 5.649], [1.273, 0.52, 8.659], [5.052, 3.951, 6.803], [8.095, 9.594, 6.151], [8.754, 8.41, 8.715], [6.467, 2.94, 10.49], [4.698, 8.376, 11.228], [3.042, 2.593, 9.762], [2.573, 0.771, 6.119], [4.541, 2.48, 7.254], [5.128, 10.182, 6.284], [2.654, 5.369, 11.997], [0.962, 8.984, 17.361], [7.486, 9.452, 11.212], [6.294, 8.413, 10.972], [6.636, 4.527, 10.211], [4.294, 9.808, 11.84], [1.142, 3.306, 14.902], [2.724, 4.167, 9.84], [1.33, 4.885, 15.402], [2.347, 10.496, 7.555], [4.646, 4.215, 13.106], [4.578, 6.407, 8.034], [9.446, 3.805, 10.303], [0.327, 4.226, 11.032], [5.414, 5.29, 10.94], [9.018, 2.332, 10.865], [7.896, 7.128, 8.202], [5.435, 1.147, 6.966], [3.135, 2.264, 6.458], [9.962, 4.317, 7.246], [7.123, 0.465, 10.772], [4.354, 2.448, 8.86], [2.32, 7.533, 7.944], [6.473, 6.124, 6.276], [8.878, 5.3, 6.523], [1.109, 0.936, 5.438], [4.03, 8.292, 9.745], [0.96, 6.769, 8.419], [9.624, 3.639, 8.693], [4.681, 8.892, 7.169], [5.628, 5.337, 7.426], [1.714, 2.015, 9.088], [3.78, 10.468, 5.36], [3.374, 0.951, 17.262], [0.0, 3.2, 13.757], [1.119, 10.11, 9.948], [5.78, 5.663, 22.63], [7.034, 2.161, 24.211], [8.037, 3.794, 17.909], [5.91, 2.173, 20.475], [8.503, 5.665, 22.816], [5.78, 2.162, 22.629], [5.742, 0.412, 24.586], [3.658, 7.478, 19.135], [5.741, 7.418, 24.585], [6.997, 0.558, 20.612], [4.92, 9.286, 18.938], [4.329, 5.894, 15.099], [0.488, 3.914, 24.577], [9.619, 7.413, 23.104], [2.497, 8.917, 17.864], [10.078, 7.421, 20.888], [4.513, 3.949, 21.015], [3.3, 0.152, 19.207], [6.455, 9.059, 17.241], [7.037, 9.16, 24.211], [7.527, 9.059, 18.963], [3.255, 2.164, 22.825], [5.783, 9.158, 22.628], [9.617, 3.913, 23.103], [0.488, 0.413, 24.578], [7.333, 7.363, 20.702], [8.504, 9.162, 22.817], [4.155, 2.117, 19.235], [8.054, 4.871, 14.068], [4.367, 7.416, 23.115], [0.047, 6.07, 18.709], [8.184, 7.411, 24.634], [2.929, 3.913, 24.637], [4.746, 7.489, 20.929], [5.741, 3.916, 24.586], [1.504, 3.624, 19.713], [8.182, 3.913, 24.63], [1.78, 9.162, 24.211], [7.884, 5.483, 19.08], [0.487, 7.413, 24.578], [5.062, 2.764, 15.364], [9.862, 3.929, 21.004], [6.299, 5.58, 20.571], [4.454, 0.328, 20.993], [0.045, 2.163, 20.197], [0.531, 5.657, 22.621], [6.703, 5.026, 16.604], [1.781, 5.661, 24.21], [7.036, 5.663, 24.211], [2.525, 5.979, 20.187], [6.395, 2.791, 18.382], [7.07, 3.76, 20.782], [9.618, 0.414, 23.105], [3.252, 9.166, 22.825], [2.928, 0.414, 24.64], [3.253, 5.665, 22.824], [0.527, 2.161, 22.623], [8.184, 0.412, 24.632], [4.369, 0.414, 23.116], [9.83, 0.398, 21.013], [8.67, 7.366, 19.076], [0.582, 9.334, 20.51], [6.188, 9.239, 20.56], [4.369, 3.916, 23.114], [5.007, 7.464, 17.307], [3.419, 4.19, 19.339], [0.668, 2.499, 16.208], [0.53, 9.158, 22.623], [8.501, 2.162, 22.817], [1.782, 2.163, 24.209], [2.927, 7.413, 24.638], [0.645, 5.476, 20.511], [9.498, 5.085, 16.702], [2.064, 0.24, 12.795], [7.975, 9.519, 12.728], [9.149, 0.812, 14.518], [8.189, 9.467, 14.653], [0.619, 10.318, 16.601], [7.337, 2.186, 12.872], [10.407, 8.777, 18.644], [2.641, 6.001, 17.677], [0.35, 10.38, 11.844], [9.684, 1.171, 16.539], [4.011, 3.913, 17.389], [6.489, 9.013, 15.14], [5.964, 0.516, 17.079], [9.442, 2.287, 18.505], [4.845, 5.607, 16.711], [4.867, 1.991, 17.124], [4.445, 1.481, 13.293], [0.89, 5.883, 16.91], [4.925, 5.662, 19.069], [8.581, 2.935, 14.183], [8.27, 2.664, 16.161], [7.892, 7.419, 17.126], [2.473, 8.866, 20.274], [1.425, 0.693, 19.69], [8.186, 6.124, 15.572]]}, "structure_after_r2SCAN": {"cell_angstrom": [10.5, 10.5, 30.0], "elements": "O O Si O O O O O O O Si O O O Si Si O O Si Si O O Si Si O O Si O Si Si O Si Si Si Si Si O Si Si O Si O Si O O O O O Si O O O O O O Si O O O O O O O Si O O Si O O O O O O Hf Hf Hf O O O Hf O O O O O Hf O O O Hf Hf Hf O O O Hf O O O O O Hf O O O O O O O Hf O O O O Hf O Hf O O Hf Hf O O O Hf O O O O O Hf O Hf Hf Hf Hf O Hf O O O Hf O Hf O O O O Nb O O O O Sn Sn O O O O Nb Nb O Nb O Sn O O O O Sn", "tags": "10100010110100101111011010000011100011111111101011110000100000100001011122112221211122111112122221211212212122121111121221112222222111121112222111111111111111111111111111", "positions_angstrom": [[8.548, 8.822, 10.219], [10.096, 2.97, 6.284], [3.335, 0.834, 12.285], [10.276, 7.886, 8.407], [8.275, 9.634, 7.764], [0.673, 5.413, 7.525], [8.313, 4.865, 10.626], [6.567, 9.819, 5.619], [1.227, 6.402, 9.97], [9.427, 7.966, 14.39], [7.968, 6.648, 6.633], [8.97, 10.459, 16.252], [10.433, 0.871, 7.828], [6.603, 4.826, 8.625], [4.418, 5.619, 12.101], [10.237, 1.318, 6.274], [2.848, 3.221, 14.13], [1.083, 8.042, 16.249], [7.506, 2.099, 11.41], [1.795, 5.093, 10.71], [8.426, 7.992, 5.777], [3.166, 1.897, 11.078], [4.413, 3.041, 13.854], [3.906, 7.888, 8.183], [4.399, 7.253, 12.269], [9.047, 0.356, 5.649], [1.273, 0.52, 8.659], [5.052, 3.951, 6.803], [8.095, 9.594, 6.151], [8.754, 8.41, 8.715], [6.532, 3.067, 10.594], [4.681, 8.53, 11.319], [3.019, 2.663, 9.699], [2.573, 0.771, 6.119], [4.541, 2.48, 7.254], [5.128, 10.182, 6.284], [2.78, 5.403, 11.931], [1.393, 9.369, 17.202], [7.677, 9.644, 11.289], [6.301, 8.828, 11.607], [6.717, 4.638, 10.213], [3.798, 9.85, 11.78], [1.452, 3.742, 14.728], [2.754, 4.242, 9.731], [1.699, 5.332, 15.116], [2.347, 10.496, 7.555], [4.874, 4.295, 12.925], [4.578, 6.407, 8.034], [9.548, 3.849, 10.291], [0.449, 4.212, 10.982], [5.557, 5.526, 10.891], [9.133, 2.359, 10.955], [7.896, 7.128, 8.202], [5.435, 1.147, 6.966], [3.135, 2.264, 6.458], [9.962, 4.317, 7.246], [7.172, 0.619, 10.871], [4.354, 2.448, 8.86], [2.32, 7.533, 7.944], [6.473, 6.124, 6.276], [8.878, 5.3, 6.523], [1.109, 0.936, 5.438], [4.271, 8.319, 9.728], [0.96, 6.769, 8.419], [9.624, 3.639, 8.693], [4.681, 8.892, 7.169], [5.628, 5.337, 7.426], [1.746, 2.047, 8.967], [3.78, 10.468, 5.36], [3.806, 1.252, 17.136], [0.282, 3.558, 13.612], [0.814, 10.444, 10.179], [6.27, 6.051, 22.441], [7.525, 2.549, 24.023], [8.412, 4.136, 17.851], [6.362, 2.522, 20.275], [8.994, 6.053, 22.628], [6.271, 2.55, 22.44], [6.233, 0.8, 24.397], [4.068, 7.823, 18.959], [6.232, 7.806, 24.397], [7.47, 0.919, 20.385], [5.339, 9.612, 18.723], [4.82, 6.122, 14.841], [0.978, 4.302, 24.389], [10.11, 7.801, 22.916], [2.915, 9.22, 17.701], [10.536, 7.799, 20.668], [5.04, 4.358, 20.812], [3.745, 0.503, 19.07], [6.761, 9.356, 17.005], [7.527, 9.548, 24.023], [7.901, 9.421, 18.671], [3.746, 2.552, 22.637], [6.274, 9.546, 22.439], [10.108, 4.301, 22.915], [0.979, 0.801, 24.39], [7.788, 7.77, 20.498], [8.995, 9.55, 22.629], [4.582, 2.483, 19.078], [8.329, 5.179, 13.893], [4.858, 7.804, 22.927], [0.471, 6.454, 18.485], [8.675, 7.799, 24.446], [3.42, 4.301, 24.449], [5.209, 7.84, 20.718], [6.232, 4.304, 24.398], [1.958, 3.995, 19.548], [8.673, 4.301, 24.441], [2.27, 9.55, 24.022], [8.295, 5.94, 18.825], [0.978, 7.801, 24.39], [5.37, 2.944, 15.137], [10.313, 4.326, 20.801], [6.724, 5.976, 20.361], [4.947, 0.682, 20.795], [0.516, 2.541, 20.062], [1.021, 6.045, 22.433], [7.099, 5.293, 16.464], [2.272, 6.049, 24.021], [7.527, 6.051, 24.022], [2.965, 6.341, 19.976], [6.805, 3.016, 18.132], [7.577, 4.125, 20.314], [10.108, 0.802, 22.917], [3.743, 9.554, 22.637], [3.419, 0.802, 24.452], [3.744, 6.053, 22.635], [1.018, 2.549, 22.435], [8.674, 0.8, 24.444], [4.859, 0.802, 22.928], [10.293, 0.775, 20.83], [9.097, 7.787, 18.886], [1.037, 9.721, 20.347], [6.631, 9.628, 20.36], [4.86, 4.304, 22.926], [5.385, 7.788, 17.02], [3.87, 4.52, 19.161], [1.069, 2.986, 16.085], [1.02, 9.546, 22.435], [8.991, 2.55, 22.628], [2.272, 2.551, 24.021], [3.418, 7.801, 24.45], [1.078, 5.868, 20.319], [9.885, 5.354, 16.51], [1.806, 0.696, 12.948], [8.874, 9.958, 12.419], [9.864, 1.023, 14.054], [8.788, 9.692, 14.549], [1.154, 10.74, 16.443], [7.516, 2.333, 12.985], [10.815, 9.209, 18.461], [3.044, 6.317, 17.426], [0.117, 11.309, 12.01], [10.221, 1.58, 16.44], [4.417, 4.216, 17.186], [7.031, 9.389, 14.809], [6.365, 0.769, 16.749], [9.892, 2.649, 18.345], [5.224, 5.905, 16.498], [5.294, 2.283, 16.946], [4.513, 1.558, 13.163], [1.285, 6.256, 16.704], [5.353, 6.029, 18.835], [8.876, 3.29, 14.085], [8.675, 2.849, 16.001], [8.306, 7.82, 16.841], [2.933, 9.237, 20.111], [1.885, 1.067, 19.539], [8.559, 6.4, 15.421]]}, "run_times": ["melt and quench of 2 cells with the learned potential PET-MAD, 64 runs (170 atoms): 2,131 to 8,545 s each on 4 vCPUs (AMD EPYC, Intel Xeon).", "r²SCAN relaxation, 128 runs (170 atoms): 104 to 881 s each on 16 vCPUs (AMD EPYC, Intel Xeon).", "HSE06 single point, 3 runs (170 atoms): 659 to 1,040 s each on 16 vCPUs (AMD EPYC, Intel Xeon)."]}